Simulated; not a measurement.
{"film": "organosilicate glass (SiCOH) with two methyl groups to three Si", "guest": "Ba", "method": "Plane-wave PAW DFT in our DFT code, at Γ, in fixed periodic cells with one added atom of the guest. Many starts were proposed by a learned potential, and r²SCAN found every structure here, with a cutoff of 330 eV, coarse grids and a held total spin. Energies are single points at those structures, with a free spin and the program's search for lower electronic states, in r²SCAN, r²SCAN+rVV10 and PBEsol at 570 eV, and in HSE06 and DD-PBE0 at 510 eV. (The cutoffs are smooth, and the program's warnings quote their upper ends, 10% higher.) Another method may prefer another site, spin or path than r²SCAN's. DD-PBE0 is PBE0 with 1/ε∞ of exact exchange, here 0.48. A full shell with a wide gap was tested for a magnetic state only in r²SCAN. There is no spin–orbit coupling, and no thermal or zero-point term. A cell's highest filled and lowest empty Kohn–Sham levels are given where they lie at the guest, shifted for its images, which can put them outside the gap.", "cells": "The film is modelled by 5 periodic cells, with no surface, which were chosen from 12 for a low energy and a wide gap. Each was built from chosen groups, with no dangling bond, by Wooten, Winer and Weaire's bond switching on our own rough springs, at a chosen 1.45 g/cm³, so its chemistry is assumed, and a deposited film has more defects. The learned potential PET-MAD-S 1.6 then relaxed each, with or without a brief anneal, and kept whichever of 50 or more local disturbances lowered it, and r²SCAN+rVV10 relaxed it to zero stress. This record uses 4 of them.", "check_against_measurements": "We found no measured energy of solution or charge level to check these against. Ten ions' bonds in silica, two silicate glasses and As₂Se₃ were a mean of 3.7% from those in X-ray absorption, and mostly too long, which missed our mark of 3%. The measured ions have compensating charges nearby, which these lack, and six are in a glass of another composition.", "known_errors": "Cells scatter by a median 0.14 eV, and in 10 trials another seed's first search moved the stablest energy by a mean of 0.15 eV (each about 6% of a typical one), and at worst by 0.65 eV. In cells four times as large, 9 energies at charge +1 moved by a mean of 0.02 eV (about 1%), 16 at +2 by 0.10 eV (2%), and 10 at higher charges by 0.25 eV (5%), and at worst by 0.53 eV. About a tenth of charged sites have a potential that is centred away from the guest, and can be further off. VASP's r²SCAN, at the same structures, differed from 21 energies of solution by a mean of 0.04 eV (1.5%). A search twice as hard found a site over 0.1 eV lower for 16 of 81 charges, and ended that much higher for 3. Real films have rarer and deeper sites, and other defects, than a few small cells do, and their density may differ.", "film_alone": {"atoms_in_a_cell": {"Si": 27, "C": 18, "O": 45, "H": 54}, "density_g_per_cm3": 1.6, "r²SCAN_permittivity_at_Γ_as_a_median_of_three_cells": {"static": 3.08, "optical": 2.09}, "gap_at_Γ_eV": {"r²SCAN": 6.3, "r²SCAN+rVV10": 6.16, "PBEsol": 5.66, "HSE06": 7.13, "DD-PBE0": 9.95}}, "definitions": "An energy of solution is that of moving one atom from its own crystal (bcc Ba, relaxed in each semilocal method on a dense mesh), or from the vacuum, to the lowest site found in a cell. Any electrons go to or from the middle of that method's gap. A real contact sets another Fermi level, and each eV higher adds the charge × 1 eV, so a negative energy needn't mean that the metal dissolves. A charge is the whole cell's, and needn't be the guest's oxidation state. Its images are corrected by Kumagai and Oba's scheme. Charges from 0 to +2 were tried. A learned potential relaxed over 100 starts in a cell, in its voids and its bonds, and at each charge r²SCAN relaxed the lowest few and some others. In cell 1 r²SCAN also started from low sites found there for Sr. The guest replaces no atom, so a slow reaction with the film could end lower. A charge has values only if r²SCAN leaves no loose electron, hole or spin in the film in at least half of the cells, though the film's own bonds may take up or give a pair of electrons. A level under 0 or over the gap lies in a band. Two of the film's atoms count as bonded up to 0.33 Å over their covalent radii's sum, unless both are Si, Ge, B or P and they share two or more N, O or C neighbours. A bond is listed as broken or made only if their distance also changes by over 0.5 Å, and a metal's contacts with metals, Si or Ge aren't listed.", "stablest_charge_at_mid-gap": {"r²SCAN": "+2", "r²SCAN+rVV10": "+2", "PBEsol": "+2", "HSE06": "+2", "DD-PBE0": "+2"}, "its_mean_energy_of_solution_eV": {"from_its_crystal": {"r²SCAN": -1.86, "r²SCAN+rVV10": -2.21, "PBEsol": -1.59}, "from_the_free_atom": {"r²SCAN": -3.88, "r²SCAN+rVV10": -4.41, "PBEsol": -3.71, "HSE06": -3.86, "DD-PBE0": -4.67}}, "references'_moments_μB": {"an_atom_of_its_crystal": {"r²SCAN": 0.0, "r²SCAN+rVV10": 0.1, "PBEsol": 0.0}}, "mean_charge_levels_over_the_valence_edge_eV": {"r²SCAN": {"+2/0": 4.01}, "r²SCAN+rVV10": {"+2/0": 4.01}, "PBEsol": {"+2/0": 3.57}, "HSE06": {"+2/0": 4.71}, "DD-PBE0": {"+2/0": 6.58}}, "methods_agree_on": {"the_stablest_charge": true, "the_sign_from_its_crystal": true, "the_sign_from_the_free_atom": true}, "by_charge": {"0": {"mean_from_its_crystal_eV": {"r²SCAN": -0.14, "r²SCAN+rVV10": -0.35, "PBEsol": -0.11}, "mean_from_the_free_atom_eV": {"r²SCAN": -2.15, "r²SCAN+rVV10": -2.54, "PBEsol": -2.22, "HSE06": -1.58, "DD-PBE0": -1.46}, "r²SCAN_lowest_sites": {"cell 1": {"from_its_crystal_eV": -0.15, "film's_bonds_changed": {"broken": {"C–H": 1}, "made": {"Si–H": 1}}, "neighbours_Å": "O 2.62, C 2.68, O 2.84, O 2.85, O 2.93, H 2.96, O 3.08, O 3.16", "guest's_Bader_charge_e": 1.61, "cell's_moment_μB": 0, "highest_filled_level": {"over_the_film's_valence_edge_eV": 2.98, "share_on_the_guest": 0.1}, "atoms_within_3.6_Å_of_the_guest_xyz": "O -0.92 -0.63 -2.37; C 1.67 1.97 0.72; O -0.22 1.70 -2.26; O -0.29 -2.11 1.90; O 1.98 -2.05 0.66; H -2.49 0.67 -1.46; H 2.49 1.74 0.02; O -1.35 0.08 2.77; O -2.63 -1.36 1.10; H 2.01 1.74 1.73; Si -1.67 0.97 -2.67; Si -1.70 -1.48 2.43; O -0.10 -2.99 -1.81; Si 0.96 -3.08 1.47"}, "cell 2": {"from_its_crystal_eV": -0.09, "film's_bonds_changed": {"broken": {"Si–O": 1}}, "neighbours_Å": "O 2.40, O 2.71, O 2.73, O 2.83, O 2.87", "guest's_Bader_charge_e": 1.66, "cell's_moment_μB": 0, "highest_filled_level": {"over_the_film's_valence_edge_eV": 2.93, "share_on_the_guest": 0.01}, "atoms_within_3.6_Å_of_the_guest_xyz": "O 0.84 -0.67 -2.15; O 2.43 1.18 0.27; O 1.05 0.88 2.36; O 2.20 -1.10 1.41; O 0.52 -2.74 -0.69; H -1.23 0.08 -2.89; Si 1.42 -2.13 -1.97; H -2.36 -2.00 -1.04; Si 2.70 0.50 1.88; H -2.53 0.98 -2.03; H -3.23 -1.05 0.20"}, "cell 3": {"from_its_crystal_eV": -0.22, "film's_bonds_changed": {"broken": {"Si–O": 1}}, "neighbours_Å": "O 2.40, O 2.67, O 2.70, O 2.79, O 2.87, O 2.99, H 3.06, O 3.26", "guest's_Bader_charge_e": 1.65, "cell's_moment_μB": 0, "highest_filled_level": {"over_the_film's_valence_edge_eV": 3.01, "share_on_the_guest": 0.01}, "atoms_within_3.6_Å_of_the_guest_xyz": "O 1.25 -0.05 2.05; O -1.67 -2.06 -0.29; O -2.67 0.18 0.36; O 1.41 1.45 -1.93; O -0.40 1.93 2.09; O -1.62 -1.34 2.12; H 2.23 -1.66 -1.28; H 3.13 -0.46 -0.33; Si 0.48 0.88 3.05; O -0.85 2.59 -1.80; Si -2.83 -1.48 0.91; C 2.96 -0.85 -1.33; O 0.41 -3.44 0.58"}, "cell 4": {"from_its_crystal_eV": -0.09, "film's_bonds_changed": {"broken": {"Si–O": 1}}, "neighbours_Å": "O 2.39, O 2.62, O 2.75, O 3.02, O 3.13, O 3.35", "guest's_Bader_charge_e": 1.67, "cell's_moment_μB": 0, "highest_filled_level": {"over_the_film's_valence_edge_eV": 3.31, "share_on_the_guest": 0.01}, "atoms_within_3.6_Å_of_the_guest_xyz": "O -2.03 -1.21 -0.32; O 0.22 -1.91 1.78; O 1.35 -2.34 -0.49; O -1.03 -0.98 -2.67; O 1.82 2.51 0.41; H 3.03 0.00 -1.11; Si -2.10 -1.86 -1.75; O 0.22 1.24 3.11; H -2.88 1.10 -1.53; H 3.49 -0.11 0.60; Si 0.98 -3.29 0.97"}}}, "+1": {"mean_from_its_crystal_eV": {"r²SCAN": -0.79, "r²SCAN+rVV10": -1.1, "PBEsol": -0.54}, "mean_from_the_free_atom_eV": {"r²SCAN": -2.8, "r²SCAN+rVV10": -3.3, "PBEsol": -2.65, "HSE06": -2.42, "DD-PBE0": -2.77}, "r²SCAN_lowest_sites": {"cell 1": {"from_its_crystal_eV": -0.58, "charge_correction_in_that_eV": 0.57, "film's_bonds_changed": "none", "neighbours_Å": "O 2.83, O 2.85, O 2.89, H 2.92, O 2.92, O 2.92, O 3.05, O 3.32", "guest's_Bader_charge_e": 1.16, "cell's_moment_μB": 1.0, "guest's_Hirshfeld_moment_μB": 0.5, "highest_filled_level": {"over_the_film's_valence_edge_eV": 4.36, "share_on_the_guest": 0.34}, "atoms_within_3.6_Å_of_the_guest_xyz": "O 2.42 0.12 -1.46; O -0.89 -1.12 -2.46; O -2.20 1.62 -0.95; H 0.97 -2.64 -0.78; O 2.55 1.14 0.85; O 0.46 2.37 1.65; O -2.76 0.41 1.24; O -3.05 -0.83 -1.02; Si -3.27 0.58 -0.29; Si 3.24 1.24 -0.63; C 2.00 -2.68 -1.14; Si 2.03 2.14 2.02"}, "cell 2": {"from_its_crystal_eV": -0.93, "charge_correction_in_that_eV": 0.56, "film's_bonds_changed": "none", "neighbours_Å": "O 2.98, O 3.04, O 3.08, O 3.16, O 3.29, O 3.36", "guest's_Bader_charge_e": 1.16, "cell's_moment_μB": 1.0, "guest's_Hirshfeld_moment_μB": 0.6, "atoms_within_3.6_Å_of_the_guest_xyz": "O -0.11 -0.51 2.94; O -2.69 1.40 0.18; O 2.53 -1.62 0.65; H 1.29 2.52 1.34; O -1.36 1.59 2.36; O 1.42 0.68 -2.88; O -0.84 -0.47 -3.22"}, "cell 3": {"from_its_crystal_eV": -0.77, "charge_correction_in_that_eV": 0.59, "film's_bonds_changed": "none", "neighbours_Å": "O 2.83, O 2.86, O 2.95, H 2.95, O 3.00, H 3.04, O 3.06, O 3.10, O 3.34", "guest's_Bader_charge_e": 1.24, "cell's_moment_μB": 1.0, "guest's_Hirshfeld_moment_μB": 0.44, "highest_filled_level": {"over_the_film's_valence_edge_eV": 4.6, "share_on_the_guest": 0.3}, "atoms_within_3.6_Å_of_the_guest_xyz": "O 0.19 -1.21 2.55; O 0.59 -2.74 0.59; O -2.63 0.70 -1.13; H 0.27 2.00 -2.16; O 2.73 0.17 -1.24; H -0.37 0.54 -2.98; O 2.03 2.29 -0.03; O -1.44 2.53 1.08; H 2.59 -0.09 1.91; C -0.53 1.61 -2.79; O -1.39 0.76 2.94; H -2.87 -1.81 0.57; Si 3.27 1.23 -0.09"}, "cell 4": {"from_its_crystal_eV": -0.86, "charge_correction_in_that_eV": 0.57, "film's_bonds_changed": "none", "neighbours_Å": "O 2.79, O 2.89, O 2.90, O 2.90, O 2.95, O 3.39", "guest's_Bader_charge_e": 1.23, "cell's_moment_μB": 1.0, "guest's_Hirshfeld_moment_μB": 0.48, "atoms_within_3.6_Å_of_the_guest_xyz": "O 2.03 1.62 1.04; O -1.02 -2.61 0.72; O -1.29 -1.94 -1.73; O 0.21 -0.25 -2.89; O -1.44 2.57 -0.06; O 0.11 2.06 2.70; H -3.50 0.06 0.41; Si -1.89 -2.96 -0.63; H 3.40 -1.16 0.23"}}}, "+2": {"mean_from_its_crystal_eV": {"r²SCAN": -1.86, "r²SCAN+rVV10": -2.21, "PBEsol": -1.59}, "mean_from_the_free_atom_eV": {"r²SCAN": -3.88, "r²SCAN+rVV10": -4.41, "PBEsol": -3.71, "HSE06": -3.86, "DD-PBE0": -4.67}, "r²SCAN_lowest_sites": {"cell 1": {"from_its_crystal_eV": -2.05, "charge_correction_in_that_eV": 2.12, "film's_bonds_changed": "none", "neighbours_Å": "O 2.73, H 2.83, O 2.87, O 2.90, O 2.90, O 2.94, H 2.94, O 2.97, O 3.32, O 3.34", "guest's_Bader_charge_e": 1.73, "cell's_moment_μB": 0, "atoms_within_3.6_Å_of_the_guest_xyz": "O -1.55 -1.31 -1.82; H 0.20 1.79 2.18; O 0.92 -1.46 -2.29; O -2.14 1.89 -0.46; O 2.49 0.33 -1.45; O 0.19 2.87 -0.60; H 2.68 0.25 1.18; O 0.16 -1.61 2.49; H -1.53 1.39 2.50; C 2.48 -0.12 2.20; H 1.82 0.58 2.71; O -3.29 -0.38 -0.20; O 1.90 -2.61 0.86; Si 1.78 -1.84 2.31; C -0.68 2.02 2.78; Si -0.53 -1.82 -3.01"}, "cell 2": {"from_its_crystal_eV": -1.63, "charge_correction_in_that_eV": 2.09, "film's_bonds_changed": "none", "neighbours_Å": "O 2.68, O 2.69, O 2.76, O 2.87, H 2.96, H 2.97, O 3.08", "guest's_Bader_charge_e": 1.72, "cell's_moment_μB": 0, "atoms_within_3.6_Å_of_the_guest_xyz": "O 1.70 -2.06 -0.22; O -1.91 -1.60 1.02; O -0.71 1.62 -2.11; O -0.20 -0.80 2.75; H 2.50 0.48 1.51; H 2.88 0.66 -0.24; O -1.44 -1.40 -2.34; H 0.62 3.03 -0.28; C 3.14 0.14 0.69; H -2.25 2.36 0.55; H 0.06 3.00 1.43; O -3.01 0.45 -1.55; O 1.82 1.24 -2.70; Si -1.71 -1.49 2.68; C 0.85 3.33 0.75; O 0.98 -2.05 -2.71; H 1.80 2.88 1.05; Si -2.33 1.91 -1.87"}, "cell 3": {"from_its_crystal_eV": -1.9, "charge_correction_in_that_eV": 2.16, "film's_bonds_changed": "none", "neighbours_Å": "O 2.75, O 2.88, O 2.88, O 2.89, H 2.90, O 2.92, O 2.94, O 3.04, O 3.39", "guest's_Bader_charge_e": 1.73, "cell's_moment_μB": 0, "atoms_within_3.6_Å_of_the_guest_xyz": "O 0.32 -1.36 2.36; O -1.12 0.67 2.57; O -2.52 0.33 -1.37; O 2.20 1.85 0.29; H 0.26 1.56 -2.43; O 0.00 2.91 -0.26; O 0.60 -2.86 0.38; O 2.72 -0.01 -1.35; H -2.89 -0.82 1.48; O -2.18 2.38 1.03; C -0.56 1.33 -3.11; H 2.86 -0.84 1.69; Si 3.42 0.81 -0.09; Si -0.27 -0.36 3.51; H -0.43 0.32 -3.50; H -2.80 -2.17 0.32"}, "cell 4": {"from_its_crystal_eV": -1.88, "charge_correction_in_that_eV": 2.08, "film's_bonds_changed": "none", "neighbours_Å": "O 2.75, O 2.77, O 2.83, O 2.85, O 2.86, O 3.23", "guest's_Bader_charge_e": 1.75, "cell's_moment_μB": 0, "atoms_within_3.6_Å_of_the_guest_xyz": "O 2.06 1.60 0.89; O 0.37 -0.28 -2.73; O -1.23 -1.92 -1.67; O -1.28 2.54 -0.05; O -0.97 -2.58 0.75; H -3.07 -0.03 0.55; O 0.20 1.86 2.63; H 3.15 -1.15 -0.04; Si -1.84 -2.99 -0.60; Si -0.57 -1.59 -3.15; C -3.49 0.81 -0.02; H -3.37 0.61 -1.08; Si 1.38 2.71 1.91"}}}}, "run_times": ["the guest's starting places, by geometry alone, 4 runs: 16 s each on 4 vCPUs (AMD EPYC).", "relaxations with a learned potential, and not DFT, 24 runs (145 atoms): 7 to 103 s each on one shared H100.", "relaxations at each charge, in r²SCAN at the searches' cutoff, in our DFT code, 4 runs (145 atoms): 635 to 1,401 s each on 8 vCPUs (AMD EPYC, Intel Xeon).", "relaxations at each charge, in r²SCAN at the searches' cutoff, in our DFT code, 3 runs (145 atoms): 47 to 126 s each on 4 vCPUs (AMD EPYC).", "relaxations of the film with the guest taken out, in r²SCAN at the searches' cutoff, in our DFT code, 5 runs (144 atoms): 370 to 1,176 s each on 4 vCPUs (AMD EPYC 9755, Intel Xeon).", "single points in r²SCAN, with the search for lower states, in our DFT code (144 atoms): 66 s on 8 vCPUs (AMD EPYC 9755).", "single points in r²SCAN, then r²SCAN+rVV10, then PBEsol, with the search for lower states, in our DFT code, 16 runs (144 to 145 atoms): 49 to 541 s each on 8 vCPUs (AMD EPYC, AMD EPYC 9755, Intel Xeon).", "single points in HSE06, then DD-PBE0, with the search for lower states, in our DFT code, 4 runs (144 atoms): 18 to 22 s each on one H200.", "single points in HSE06, then DD-PBE0, with the search for lower states, in our DFT code, 4 runs (145 atoms): 18 to 37 s each on one H100.", "single points in HSE06, then DD-PBE0, with the search for lower states, in our DFT code, 8 runs (145 atoms): 144 to 905 s each on 16 vCPUs (AMD EPYC, Intel Xeon, Intel Xeon Platinum 8488C).", "the free atom in r²SCAN, in our DFT code (1 atoms): 441 s on 8 vCPUs (AMD EPYC).", "the free atom in r²SCAN+rVV10, in our DFT code (1 atoms): 303 s on 8 vCPUs (AMD EPYC).", "the free atom in PBEsol, in our DFT code (1 atoms): 15 s on 8 vCPUs (AMD EPYC).", "the free atom in HSE06, in our DFT code (1 atoms): 33 s on 8 vCPUs (AMD EPYC).", "the free atom in DD-PBE0, in our DFT code (1 atoms): 84 s on 8 vCPUs (AMD EPYC).", "the guest's own crystal, relaxed in r²SCAN, in our DFT code (1 atoms): 53 s on 8 vCPUs (AMD EPYC).", "the guest's own crystal, relaxed in r²SCAN+rVV10, in our DFT code (1 atoms): 241 s on 8 vCPUs (AMD EPYC).", "the guest's own crystal, relaxed in PBEsol, in our DFT code (1 atoms): 17 s on 8 vCPUs (AMD EPYC)."]}